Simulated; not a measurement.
{"formula": "Mg2SiSe4", "space_group": "Pnma", "property": "point defect", "of": {"defect": "Co on Mg's site", "site": ["Mg", "4a", 0, 0, 0]}, "method": {"name": "r²SCAN supercell at one k-point, searched from several starting structures in PBEsol, corrected for its size, and set against HSE06's band edges", "program": "VASP 6.6.1, with our DFT code for the band edges and the permittivity, and pydefect 0.10.1 for the correction", "known_error": "Twenty-nine levels of Ti to Cu, nearly all in tetrahedral semiconductors, were 0.2 eV from measured ones on average, but both in gaps of over 3.5 eV were 0.8 too high; formation energies were 0.5 eV off for Schottky and Frenkel pairs, nearly all in halides, and a like calculation of neutral oxygen vacancies was 0.8 eV off."}, "notes": ["Where Co has a partly filled d or f shell, its levels are less sure, since r²SCAN misplaces such a shell.", "The remaining notes are on the crystal's structure and ground state.", "The gap in r²SCAN is typically 20 to 30% too narrow, by our tests."], "caution": "Some of these results are doubtful; see the notes after them.", "structure": {"cell": {"a": 13.405, "b": 7.831, "c": 6.254}, "sites": [["Mg", "4a", 0, 0, 0], ["Mg", "4c", 0.2318, 0.25, 0.4939], ["Si", "4c", 0.4111, 0.25, 0.9045], ["Se", "4c", 0.0677, 0.25, 0.7431], ["Se", "4c", 0.4076, 0.25, 0.2646], ["Se", "8d", 0.1673, 0.5212, 0.2491]], "relaxed_in": "r²SCAN", "starting_structure": "a calculated one from the Materials Project"}, "values": {"host_band_gap_eV": 3.07, "stable_charges": [1, 0, -1], "transition_levels": [{"charges": "+1/0", "above_valence_band_eV": 0.68, "below_conduction_band_eV": 2.39}, {"charges": "0/-1", "above_valence_band_eV": 2.13, "below_conduction_band_eV": 0.94}], "formation_energy_with_fermi_level_at_valence_band_top_eV": {"+2": 0.25, "+1": -0.35, "0": 0.32, "-1": 2.45}, "formation_energy_with_fermi_level_in_mid_gap_eV": 0.32, "growth_for_these_energies": {"favours_the_defect": "most", "chemical_potentials_from_elements_at_0_K_eV": {"Co": -0.23, "Mg": -2.59}, "in_equilibrium_with": ["solid SiSe₂ (structure by analogy)", "solid Co₃Se₄ from the Materials Project", "solid CoSi from the Materials Project"]}, "unpaired_electrons": {"+1": 0, "0": 3, "-1": 2}, "capture_of_a_carrier": {"charge_before": -1, "captures": "hole", "zero_phonon_line_eV": 2.13, "relaxation_energy_eV": 0.22, "mean_phonon_energy_meV": null, "huang_rhys_factor": null, "classical_barrier_to_nonradiative_capture_eV": null, "emission_peak_if_radiative_eV": 1.91, "emission_width_at_300_K_eV": 0.25}}, "ground_state": {"method": "r²SCAN", "program": "our DFT code", "energy_above_hull_meV_per_atom": 0, "magnetic_order": "none"}, "notes_on_the_results": {"notes": ["Charges from +3 to −1 were calculated, in a supercell of 56 atoms whose images lie 10.0 Å apart. There, at one mean-value k-point, away from Γ, VASP relaxed 22 defect structures with PBEsol, and then, with r²SCAN, the best at each charge that the defect held. A relaxation stops, often at its first step in the second functional, once it is predicted to gain under 4 meV more in the first or 8 meV in the second, and that gain is counted. One that runs out of steps may have up to 50 meV left. The size correction (after Kumagai and Oba) uses a static permittivity of 9.4 to 10.7 by axis. Of two sites it is on the one that is lowest at a charge of +1, by 0.64 eV in PBEsol. Its other charges were started only there, and on another site its levels may differ.", "Aligned by the mean electrostatic potential, HSE06's valence-band top lies 0.35 eV below r²SCAN's, and its conduction-band bottom 0.11 eV above r²SCAN's, whose gap is 2.61 eV with the supercell's settings. Unless it is said below, a deep level stays put while those edges move, so its depth changes by that edge's shift.", "At a charge of +1, it has 6 Se at 2.46 to 2.52 Å, where Mg had 6 Se at 2.69 to 2.74 Å. At a charge of 0, with three unpaired electrons and 90% of the atoms' spin on one Co, it has 6 Se at 2.62 to 2.66 Å, where Mg had 6 Se at 2.69 to 2.74 Å. At a charge of −1, with two unpaired electrons and 95% of the atoms' spin on one Co, it has 6 Se at 2.61 to 2.65 Å, where Mg had 6 Se at 2.69 to 2.74 Å.", "At a charge of −1 the defect can capture a hole from the valence-band top, which frees 2.13 eV. The atoms then move, by 1.1 amu^½ Å in mass-weighted distance, and give 0.22 eV to phonons, so the emission peaks at 1.91 eV. Of that relaxation, 0.15 eV is the correction for the cell's size, mostly for the ions' polarisation beyond it. The motion and its forces are only those within the cell. They relax too little within the cell for the phonons' energy to be told from noise, but by a classical estimate the band is 0.25 eV wide at half its height at 300 K. As it came, that energy is 37 meV, for a Huang–Rhys factor of 6.0, which is only for information. The two states' parabolas cross 4.1 eV up, which is the classical barrier to capture without light. Any error in HSE06's gap passes into these energies. This isn't the light of a transition within Co's own d or f shells, which wasn't calculated. With so little relaxation the barrier can't be told from noise either. In our tests in GaN, this method's emission peaks were 0.15 to 0.9 eV too low.", "With the Fermi level less than 0.35 eV above the valence-band top, or less than 0.62 eV below the conduction-band bottom, its energy is below zero, so it would form until it had pushed the Fermi level back.", "Only the nearest neighbours are listed, so longer bonds may be left out. HSE06 often makes so wide a gap too narrow, by a few tenths of an eV or, in the widest, by over 2 eV, so levels may lie further from one edge or both than is given, and one just inside the true gap may be missed. The edges' error also passes into the formation energies of charged states, and of those with a shallow or localised carrier."]}, "run_times": {"this_property": ["Our DFT code, r²SCAN single point (28 atoms, 18 k-points): 23 s on 4 vCPUs (AMD EPYC).", "Our DFT code, HSE06 single point (28 atoms, 18 k-points): 1.9 min on 32 vCPUs (AMD EPYC).", "Our DFT code, r²SCAN single point with band energies (28 atoms, 32 k-points, bands at 4 k-points): 14 s on 16 vCPUs (AMD EPYC).", "Our DFT code, r²SCAN DFPT Γ-point phonons, permittivity and Born charges with their ground state (28 atoms, 24 k-points, further k-points of its own for the field's response): 3.7 min on 16 vCPUs (AMD EPYC).", "pydefect, finite-size charge corrections, 24 runs: 2 to 3 s each on 4 vCPUs, summing to 59 s.", "Its runs, timed or not, include those on the perfect crystal, and any on an element, but not those behind its hull of competing phases."]}}